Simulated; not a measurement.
{"formula": "RbCeScCl6", "space_group": "C2/c", "property": "electric field gradients and quadrupole couplings", "method": {"name": "r²SCAN+U (U = 1 eV on Ce)", "program": "dft", "known_error": "In our tests on 74 crystals, none a known magnet or with a U, 83 quadrupole couplings lay typically 10% from the measured ones, but small ones can be far off, and in four salts with nearly degenerate d orbitals Fe's Mössbauer splittings were mostly 1.6 to 3 times too large."}, "notes": ["The gradients are for atoms at rest. Vzz is the tensor's principal value of largest size. A coupling is the size of eQVzz/h, for the isotope's tabulated quadrupole moment Q (Stone, IAEA, INDC(NDS)-0833, 2021). A site's number counts its element's sites in the structure's order.", "Spin–orbit coupling is left out, which can move the gradients at and beside Ce. In our tests it moved some heavy elements' by next to nothing, and Bi's in Bi₂Se₃ by over half.", "The gradients are those of the magnetic state, whose order, uneven filling of the orbitals or slight distortion can give a site a gradient or an asymmetry that the structure's symmetry forbids. Where it makes a site's atoms differ, the largest is given. An NQR line leaves out the hyperfine field of that order, which would split it.", "The remaining notes are on the crystal's structure and ground state.", "r²SCAN+U can choose the wrong magnetic order, or give one to a crystal that really has none."], "caution": "Some of these results are doubtful; see the notes after them.", "structure": {"cell": {"a": 7.009, "b": 11.898, "c": 14.617, "beta": 91.11}, "sites": [["Rb", "4a", 0, 0, 0], ["Ce", "4e", 0, 0.3456, 0.25], ["Sc", "4e", 0, 0.6589, 0.25], ["Cl", "8f", 0.1304, 0.4836, 0.6368], ["Cl", "8f", 0.1587, 0.186, 0.6493], ["Cl", "8f", 0.1959, 0.1742, 0.1513]], "relaxed_in": "r²SCAN+U (U = 1 eV on Ce)", "starting_structure": "a calculated one from the Alexandria database"}, "values": {"sites": {"Rb": {"Vzz_1e21_V_per_m2": -1.91, "asymmetry": 0.29, "isotope": "87Rb", "quadrupole_coupling_size_MHz": 6.16, "highest_NQR_line_MHz": 3.13}, "Ce": {"Vzz_1e21_V_per_m2": null}, "Sc": {"Vzz_1e21_V_per_m2": 3.37, "asymmetry": 0.23, "isotope": "45Sc", "quadrupole_coupling_size_MHz": 17.9, "highest_NQR_line_MHz": 3.83}, "Cl1": {"Vzz_1e21_V_per_m2": 3.27, "asymmetry": 0.92, "Vzz_axis": "towards a neighbouring Sc", "isotope": "35Cl", "quadrupole_coupling_size_MHz": 6.46, "highest_NQR_line_MHz": 3.66}, "Cl2": {"Vzz_1e21_V_per_m2": -4.35, "asymmetry": 0.61, "Vzz_axis": "at 89° to its shortest bond (to Sc)", "isotope": "35Cl", "quadrupole_coupling_size_MHz": 8.59, "highest_NQR_line_MHz": 4.55}, "Cl3": {"Vzz_1e21_V_per_m2": -3.88, "asymmetry": 0.78, "Vzz_axis": "at 89° to its shortest bond (to Sc)", "isotope": "35Cl", "quadrupole_coupling_size_MHz": 7.67, "highest_NQR_line_MHz": 4.21}}}, "ground_state": {"method": "r²SCAN+U", "program": "dft", "energy_above_hull_meV_per_atom": 42, "magnetic_order": "ferromagnetic", "kind_of_order_is_decided_in_this_method": false}, "notes_on_the_results": {"notes": ["In 10²¹ V/m², Vzz comes out as +4.62 (asymmetry 0.54) at Ce. That isn't given as a value, since the f shell may be partly filled, and this calculation can't be relied on for which of its orbitals are filled.", "By Löwdin's projections, Cl1's p orbital along the axis of Vzz holds 1.81 electrons, and the two across it 1.85 each on average; Cl2's p orbital along the axis of Vzz holds 1.91 electrons, and the two across it 1.82 each on average; Cl3's p orbital along the axis of Vzz holds 1.90 electrons, and the two across it 1.82 each on average. These counts move charge from anions to cations, so they compare only between sites with like neighbours, and to about 0.03 electron. In our tests an imbalance of under 0.2 electron followed the gradient poorly.", "Where the asymmetry is near 1, Vzz's sign and axis say little.", "The remaining notes are on the crystal's structure and ground state.", "The crystal's relaxation began in space group P-31c with 18 atoms in the primitive cell, and didn't keep that symmetry.", "The magnetic order is undecided, since the lowest states are too close to rank with confidence.", "The gap depends on the order: in r²SCAN+U and on the same k-points, another state, with opposed spins and no net moment, has a gap that is 0.10 eV wider.", "The electrons with a U may settle in several states, and this is the lowest that a search found in this cell.", "The crystal has moments on Sc, which has no U, and in our tests on such compounds the gap in r²SCAN+U was typically a third of HSE06's."]}, "run_times": {"this_property": ["r²SCAN+U single point with electric field gradients (18 atoms, 80 k-points, spin-polarised): 1.7 min on 16 vCPUs (Intel Xeon).", "r²SCAN+U single point (18 atoms, 80 k-points, spin-polarised): 87 s on 16 vCPUs (Intel Xeon).", "Together these used 50 vCPU-minutes."]}}